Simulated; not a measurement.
{"formula": "C3H4N9O3Rb", "space_group": "P-1", "property": "band gap", "method": {"name": "HSE06, without phonons or spin–orbit coupling, but for the values that name the coupling", "program": "dft", "known_error": "In our tests on 150 semiconductors to which it gave 1 to 4 eV, HSE06 missed the measured gap by 0.3 eV on average, and was up to about 1 eV too narrow in ionic ones."}, "notes": ["Coordinates of k are in the reciprocal axes of the conventional cell."], "caution": "The crystal's structure or ground state is in some doubt; see the notes after the results.", "structure": {"cell": {"a": 7.255, "b": 7.421, "c": 18.232, "alpha": 78.15, "beta": 85.52, "gamma": 71.44}, "sites": [["Rb", "2i", 0.1266, 0.1864, 0.4243], ["Rb", "2i", 0.2174, 0.6594, 0.995], ["C", "2i", 0.0082, 0.7026, 0.7849], ["C", "2i", 0.1955, 0.6359, 0.2467], ["C", "2i", 0.3608, 0.5241, 0.2976], ["C", "2i", 0.3795, 0.1672, 0.6703], ["C", "2i", 0.3997, 0.1626, 0.8593], ["C", "2i", 0.4372, 0.976, 0.0949], ["O", "2i", 0.023, 0.9713, 0.7017], ["O", "2i", 0.1339, 0.3547, 0.5909], ["O", "2i", 0.1464, 0.9149, 0.8124], ["O", "2i", 0.2125, 0.7712, 0.4794], ["O", "2i", 0.3777, 0.1398, 0.5491], ["O", "2i", 0.491, 0.4455, 0.1228], ["N", "2i", 0.0383, 0.5483, 0.1511], ["N", "2i", 0.037, 0.5879, 0.8525], ["N", "2i", 0.0815, 0.3542, 0.2622], ["N", "2i", 0.0636, 0.8756, 0.7648], ["N", "2i", 0.108, 0.5091, 0.2199], ["N", "2i", 0.175, 0.094, 0.0351], ["N", "2i", 0.2627, 0.2275, 0.0251], ["N", "2i", 0.2811, 0.9338, 0.0795], ["N", "2i", 0.29, 0.2261, 0.598], ["N", "2i", 0.2962, 0.2405, 0.7294], ["N", "2i", 0.3537, 0.521, 0.3713], ["N", "2i", 0.3619, 0.6546, 0.661], ["N", "2i", 0.42, 0.9867, 0.2446], ["N", "2i", 0.4301, 0.1564, 0.0625], ["N", "2i", 0.4261, 0.1405, 0.7806], ["N", "2i", 0.4492, 0.9704, 0.3159], ["N", "2i", 0.4694, 0.5922, 0.6046], ["N", "2i", 0.4654, 0.5832, 0.7238], ["H", "2i", 0.0818, 0.7297, 0.2769], ["H", "2i", 0.2368, 0.7217, 0.1957], ["H", "2i", 0.2389, 0.6889, 0.4419], ["H", "2i", 0.3174, 0.7069, 0.5156], ["H", "2i", 0.2614, 0.1392, 0.8783], ["H", "2i", 0.3907, 0.3111, 0.8612], ["H", "2i", 0.4772, 0.3287, 0.1098], ["H", "2i", 0.4678, 0.591, 0.8249]], "relaxed_in": "r²SCAN+rVV10", "starting_structure": "a measured one from the Crystallography Open Database"}, "values": {"band_gap_eV": 3.63, "gap_type": "direct", "valence_top_at": "zone-boundary point k = (0.5, 0.5, 0.5)", "conduction_bottom_at": "zone-boundary point k = (0.5, 0.5, 0.5)", "least_direct_gap_eV": 3.63, "band_gap_with_spin_orbit_eV": 3.63}, "ground_state": {"method": "r²SCAN+rVV10", "program": "dft", "energy_above_hull_meV_per_atom": 449, "band_gap_eV": 2.6, "magnetic_order": "none"}, "notes_on_the_results": {"notes": ["The conduction bands are as low at the zone-boundary point k = (0.5, 0.5, 0), to within 0.01 eV.", "Spin–orbit coupling doesn't change the gap in r²SCAN on this structure, and so is taken not to change HSE06's.", "The remaining notes are on the crystal's structure and ground state.", "Its volume ends 6% smaller than in the measured structure from which it began."]}, "run_times": {"this_property": ["HSE06 single point with band energies (80 atoms, 9 k-points, bands at 9 k-points): 50 s on 32 vCPUs (AMD EPYC).", "r²SCAN single point, 2 runs (80 atoms): 11 s (12 k-points) and 27 s (50 k-points) on 16 vCPUs (AMD EPYC).", "r²SCAN single point with band energies, 2 runs (80 atoms, 12 k-points): 36 s (bands at 52 k-points) and 42 s (bands at 56 k-points) on 16 vCPUs (AMD EPYC).", "r²SCAN+SOC single point with band energies (80 atoms, 12 k-points, with a search for the band edges over many further k-points): 45 s on 16 vCPUs (AMD EPYC).", "Together these used 70 vCPU-minutes.", "Of these, the runs added for a study of the band edges with spin–orbit coupling (methods run: r²SCAN, r²SCAN+SOC) used 43 vCPU-minutes.", "A calculation may also rest on runs that weren't added for it."]}}